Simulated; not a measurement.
{"formula": "CaMgSi2O6", "space_group": "C2/c", "property": "point defect", "of": {"defect": "Ca on Mg's site"}, "method": {"name": "HSE06 supercell at one k-point, with the atoms held where r²SCAN left them after a search in PBEsol, and corrected for its size", "program": "VASP 6.6.1, with our DFT code for the band gap and the permittivities, and pydefect 0.10.1 for the correction", "known_error": "This sort of defect wasn't checked systematically, but donors' levels deeper than 0.1 eV were 0.3 eV from measured ones on average, and anion vacancies' 0.5 eV."}, "notes": ["Charges from +2 to −2 were calculated, in a supercell of 80 atoms whose images lie 9.8 Å apart. There, at one mean-value k-point, away from Γ, VASP relaxed 17 defect structures with PBEsol, and then, with r²SCAN, the best at each charge that the defect held. A relaxation stops, often at its first step in the second functional, once it is predicted to gain under 4 meV more in the first or 8 meV in the second, and that gain is counted. One that runs out of steps may have up to 50 meV left. The size correction (after Kumagai and Oba) uses a static permittivity of 7.3 to 9.5 by axis.", "An electron that might trap itself beside it wasn't sought.", "The remaining notes are on the crystal's structure and ground state.", "The gap in r²SCAN is typically 20 to 30% too narrow, by our tests."], "caution": "Some of these results are doubtful; see the notes after them.", "structure": {"cell": {"a": 9.759, "b": 8.907, "c": 5.26, "beta": 105.98}, "sites": [["Ca", "4e", 0, 0.1993, 0.25], ["Mg", "4e", 0, 0.5913, 0.25], ["Si", "8f", 0.2136, 0.0935, 0.7691], ["O", "8f", 0.1157, 0.4123, 0.1425], ["O", "8f", 0.1382, 0.2505, 0.6798], ["O", "8f", 0.1494, 0.0174, 0.0028]], "relaxed_in": "r²SCAN", "starting_structure": "a measured one from the Crystallography Open Database"}, "values": {"stable_charges": null, "transition_levels": null}, "ground_state": {"method": "r²SCAN", "program": "our DFT code", "energy_above_hull_meV_per_atom": 0, "magnetic_order": "none"}, "notes_on_the_results": {"notes": ["VASP then ran HSE06 on two of the defect's structures and on the perfect cell, with the atoms held. Those are the states that were stable in r²SCAN or might become so, and the hybrid hasn't tested any other charge. The valence-band top is the perfect cell's highest level, moved by r²SCAN's step from its k-point to the true top, and the gap of 7.0 eV is HSE06's by our DFT code.", "Its levels in HSE06 aren't settled, since the study in r²SCAN, with self-interaction taken out, traps a hole on it, and the hybrid binds it less than that study does, and by under 0.6 eV if at all, on a structure from that study.", "Counting from the valence-band top, the study from r²SCAN's energies, in the same gap, has (+1/0) at 0.96 eV. That study's energy at a charge of +1 isn't plain r²SCAN's, whose self-interaction tends to spread a carrier. The trapped hole's energy is taken from its orbital, as calculated in the same structure without that carrier. Not all of that study's levels are settled.", "These further numbers aren't settled. By HSE06's own states, at +1 and 0, (+1/0) lies 0.14 eV above the valence-band top.", "The remaining notes are on the crystal's structure and ground state.", "Learned potentials relaxed some other structures of this formula and put them higher, and DFT didn't calculate them, so one may still be lower."]}, "run_times": {"this_property": ["Our DFT code, r²SCAN single point (20 atoms, 45 k-points): 6 s on 4 vCPUs (AMD EPYC).", "Our DFT code, HSE06 single point (20 atoms, 30 k-points): 35 s on 16 vCPUs (AMD EPYC).", "Our DFT code, r²SCAN single point with band energies (20 atoms, 90 k-points, bands at 4 k-points): 21 s on 4 vCPUs (AMD EPYC).", "Our DFT code, r²SCAN DFPT Γ-point phonons, permittivity and Born charges with their ground state (20 atoms, 45 k-points, further k-points of its own for the field's response): 82 s on 16 vCPUs (Intel Xeon).", "pydefect, finite-size charge corrections, 21 runs: 2 to 4 s each on 4 vCPUs (AMD EPYC), summing to 63 s.", "Its runs, timed or not, include those on the perfect crystal, and the semilocal search for the defect's structures."]}}